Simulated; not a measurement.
{"formula": "Zr5Ge2Si2", "space_group": "Cmce", "property": "electric field gradients and quadrupole couplings", "method": {"name": "r²SCAN", "program": "dft", "known_error": "In our tests on 74 crystals, 83 quadrupole couplings of various elements lay typically 10% from the measured ones, and within 25% four times in five, though small ones can be far off."}, "notes": ["The gradients are for atoms at rest. Vzz is the tensor's principal value of largest size. A coupling is the size of eQVzz/h, for the isotope's tabulated quadrupole moment Q (Stone, IAEA, INDC(NDS)-0833, 2021). A site's number counts its element's sites in the structure's order."], "caution": "Some of these results are doubtful; see the notes after them.", "values": {"sites": {"Zr1": {"Vzz_1e21_V_per_m2": -1.06, "asymmetry": 0.75, "isotope": "91Zr", "quadrupole_coupling_size_MHz": 4.5, "highest_NQR_line_MHz": 1.24}, "Zr2": {"Vzz_1e21_V_per_m2": 3.93, "asymmetry": 0.52, "isotope": "91Zr", "quadrupole_coupling_size_MHz": 16.7, "highest_NQR_line_MHz": 4.79}, "Ge": {"Vzz_1e21_V_per_m2": 7.38, "asymmetry": 0.3, "Vzz_axis": "at 86° to its shortest bond (to Zr)", "isotope": "73Ge", "quadrupole_coupling_size_MHz": 35.0, "highest_NQR_line_MHz": 5.79}, "Si": {"Vzz_1e21_V_per_m2": 2.48, "asymmetry": 0.15}}}, "structure": {"cell": {"a": 13.677, "b": 7.143, "c": 7.101}, "sites": [["Zr", "4a", 0, 0, 0], ["Zr", "16g", 0.1338, 0.1707, 0.3312], ["Ge", "8d", 0.2061, 0, 0], ["Si", "8f", 0, 0.1236, 0.6234]], "relaxed_in": "r²SCAN", "starting_structure": "a calculated one from the Alexandria database"}, "ground_state": {"method": "r²SCAN", "program": "dft", "energy_above_hull_meV_per_atom": 25, "magnetic_order": "none"}, "notes_on_the_results": {"notes": ["By Löwdin's projections, Ge's p orbital along the axis of Vzz holds 1.00 electrons, and the two across it 1.10 each on average. These counts move charge from anions to cations, so they compare only between sites with like neighbours, and to about 0.03 electron. In our tests an imbalance of under 0.2 electron followed the gradient poorly.", "At Zr1, Zr2 and Si, a coarser mesh of k-points may change the gradient by up to a quarter, or by 0.04 × 10²¹ V/m² where it is small."]}, "run_times": {"this_property": ["r²SCAN single point with electric field gradients, 2 runs (18 atoms): 15 s (256 k-points) and 23 s (640 k-points) on 16 vCPUs (AMD EPYC).", "r²SCAN single point (18 atoms, 256 k-points): 24 s on 16 vCPUs (AMD EPYC).", "Together these used 17 vCPU-minutes."]}}